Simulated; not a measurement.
{"formula": "AuRu(SO4)2", "space_group": "P-1", "property": "magnetic ordering temperature, exchange couplings and magnons", "method": {"name": "r²SCAN fit to collinear orders' energies, with a classical Monte Carlo", "program": "The DFT code and UppASD 6.0.2", "known_error": "On insulators in our tests, it came within a quarter of the measured ordering temperature for 8 of 17, and was mostly too high."}, "notes": ["The couplings are from the energies of collinear orders, with the relaxed crystal held. 17 runs were made, in cells of up to 48 atoms. The k-meshes have 32 to 60 points.", "The Curie–Weiss temperature is much rougher than an ordering temperature, and can have the wrong sign where couplings compete.", "A coupling's neighbours are the number of such pairs that an atom of its first site has, on average.", "With the same couplings, quantum spins S would have mean-field and Curie–Weiss temperatures (S + 1)/S times as large as these classical ones.", "The values leave out spin–orbit coupling.", "The remaining notes are on the crystal's structure and ground state.", "The magnetic orders were compared without spin–orbit coupling, which is strong on Ru, and can change which is lowest.", "r²SCAN can choose the wrong magnetic order, or give one to a crystal that really has none."], "caution": "Some of these results are doubtful; see the notes after them.", "values": {"neel_temperature_K": null, "mean_field_temperature_K": 80, "curie_weiss_temperature_K": -84, "model_keeps_the_order": true, "magnon_bandwidth_meV": 42, "fastest_magnon_speed_km_per_s": 33, "mean_spins_with_what_they_induce_μB": {"Ru": 1.0}, "chief_couplings": [{"pair": "Ru–Ru", "distance_Å": 4.84, "neighbours": 2, "spins": "opposed", "J_meV": -0.28}, {"pair": "Ru–Ru", "distance_Å": 4.84, "neighbours": 2, "spins": "parallel", "J_meV": -0.24}, {"pair": "Ru–Ru", "distance_Å": 5.21, "neighbours": 2, "spins": "opposed", "J_meV": -10.3}]}, "structure": {"cell": {"a": 4.834, "b": 4.847, "c": 7.838, "alpha": 89.29, "beta": 83.95, "gamma": 65.1}, "sites": [["Au", "1a", 0, 0, 0], ["Ru", "1g", 0, 0.5, 0.5], ["S", "2i", 0.4021, 0.8512, 0.3053], ["O", "2i", 0.2562, 0.748, 0.4498], ["O", "2i", 0.2586, 0.2806, 0.6883], ["O", "2i", 0.287, 0.1898, 0.3173], ["O", "2i", 0.3605, 0.7591, 0.1345]], "relaxed_in": "r²SCAN", "starting_structure": "a calculated one from the Alexandria database"}, "ground_state": {"method": "r²SCAN", "program": "dft", "energy_above_hull_meV_per_atom": 33, "magnetic_order": "antiferromagnetic"}, "notes_on_the_results": {"notes": ["They are fitted to E = −Σ J e·e over pairs of unit vectors, so a positive J favours parallel spins. There are 7 couplings, out to 9.0 Å, which take in those of longer bonds. Of the couplings, 4 are too small to tell from none, and taken as none. The fit has no separate term for 2 bonds within that reach, the shortest at 8.16 Å, so their couplings are either missing or taken in by others. The fit misses the energies by 0.07 meV per spin, where those energies span 21 meV per spin.", "All of one atom's couplings add up to: Ru +20.7 meV. In such a sum each counts as positive where it favours this order. In the model, parallel spins lie 21 meV per spin above this order, with the structure held.", "In the model this order is stable against every small turn, so no spiral, canting or other order lies lower.", "In a classical Monte Carlo (UppASD) it orders at 6.3 K, against 80 K in mean field. Its couplings of over a twentieth of the strongest join the spins only into chains. The Monte Carlo's figure then rests on what little holds the order together, and on the shape of the sample that was simulated, so it isn't given as a value. Whether and where the real crystal orders would also depend on quantum fluctuations and on the anisotropy, which is left out.", "The magnons are from linear spin-wave theory without anisotropy. The long waves' speed in the slowest direction couldn't be settled.", "The remaining notes are on the crystal's structure and ground state.", "The crystal's relaxation began in space group C2/m with 12 atoms in the primitive cell, and didn't keep that symmetry.", "Without a U, the gap in r²SCAN of a compound with moments on an open d shell can be several times too narrow."]}, "run_times": {"this_property": ["r²SCAN single point, 17 runs (spin-polarised): from 15 s (24 atoms, 60 k-points) to 57 s (48 atoms, 32 k-points) on 16 vCPUs (AMD EPYC), summing to 9.4 min.", "UppASD, classical Heisenberg Monte Carlo temperature scan with the model's ground state and spin waves (2 spins and 6 couplings per cell, supercells of some thousands of spins): 16 s on 16 vCPUs (AMD EPYC).", "Together these used 2.6 vCPU-hours."]}}